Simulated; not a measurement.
{"material": "amorphous B₃₀Al₂₉Ge₂₉Si₁₂ oxide", "family": "silicate glasses and oxynitrides", "design": {"base": "B", "second": "Si", "second_percent": 12, "third": "Al", "third_percent": 29, "fourth": "Ge", "fourth_percent": 29, "nitrogen": 0}, "nominal_atomic_percent": {"Al": 10.72, "B": 11.09, "Ge": 10.72, "O": 63.03, "Si": 4.44}, "method": "One cell of this glass, which learned potentials quenched from the melt and DFT then relaxed. One cell's values scatter about the glass's. Springs kept the hot anions from pairing. So fast a quench leaves more disorder than a real glass has, and the composition may really crystallise or unmix. VASP then calculated the cells in r²SCAN+rVV10 at one k-point, without spin. A cell counts as relaxed if no force is over 0.15 eV/Å. A learned potential proposes how the ions follow a strain or a field, and directions in which it slides are pinned. That can leave one cell's modulus a fifth too high. The moduli are Voigt's averages, an upper bound. Neighbours are counted within 1.32 times the cation's usual distance to its three nearest anions, and their means are over the cations. The mean bond length averages each kind of bond's median. The formation energy is from the elements' crystals and molecules, whose runs had their own cutoff and k-meshes, with no correction. The electrons' responses are plain r²SCAN's. The spectrum is of independent electrons on a finer mesh, with the empty bands raised by HSE06's shift. Tauc's line is fitted where α is 30,000 to 200,000 per cm, and no gap is given where it ends well below the cells' lowest transitions. The index is at 633 nm, from ε∞ in a finite field, with that spectrum's dispersion.", "check_against_measurements": {"summary": "Against measurements on dense films and bulk glasses of oxides and oxynitrides, this method's mean error, and its root-mean-square error in a change, were: density 1% low and 5% (45 cases); Young's modulus 18% low and 21% (29 cases); index 1% high and 3% (34 cases); dielectric constant κ 3% low and 37% (76 cases); Tauc gap 13% low and 23% (31 cases, and 1 with no value). Over amorphous materials of all sorts, they were 1% high and 2% for 50 bond lengths, and 1% high and 13% for 53 coordination numbers. No formation energy or thermal conductivity was compared.", "properties": {"density": {"bar": "met", "least_change_taken_as_resolved": "12%"}, "Young's modulus": {"bar": "missed, with an error in a change of 21% (23% among films), against a bar of 11% and 64% for predicting no change", "least_change_taken_as_resolved": "26%"}, "refractive index": {"bar": "missed, with an error in a change of 4.1% among films, against a bar of 3.5% and 19% for predicting no change", "least_change_taken_as_resolved": "7%"}, "dielectric constant κ": {"bar": "missed, with an error in a change of 37% (45% among films), against a bar of 15% and 90% for predicting no change", "least_change_taken_as_resolved": "57%"}, "Tauc gap": {"bar": "missed, with an error in a change of 23%, against a bar of 9% and 39% for predicting no change", "least_change_taken_as_resolved": "26%"}, "mean bond length": {"bar": "missed, with an error in a change of 2.7% among films, against a bar of 2% and 22% for predicting no change", "least_change_taken_as_resolved": "4%"}, "mean coordination number": {"bar": "missed, with an error in a change of 13% (15% among films), against a bar of 10% and 69% for predicting no change", "least_change_taken_as_resolved": "17%"}}}, "atoms_in_the_cell": {"Al": 11, "B": 11, "Ge": 11, "O": 63, "Si": 4}, "density_g_per_cm3": 2.782, "youngs_modulus_gpa": 57.07, "mean_coordination": 3.892, "mean_bond_length_angstrom": 1.655, "formation_energy_ev_per_atom": -2.461, "static_dielectric_constant": 5.344, "refractive_index": 1.553, "tauc_gap_ev": 5.131, "bulk_modulus_gpa": 32.938, "shear_modulus_gpa": 23.559, "electronic_dielectric_constant": 2.376, "hse06_gap_between_levels_at_gamma_ev": 5.071, "failures": [], "structure_from_the_learned_potential": {"cubic_cell_side_angstrom": 11.197, "positions_angstrom": {"Al": [[10.897, 7.54, 3.372], [9.231, 7.107, 0.682], [7.346, 3.331, 2.623], [7.842, 3.426, 9.429], [3.93, 6.418, 1.041], [7.028, 8.787, 0.222], [2.784, 3.644, 8.927], [7.107, 1.791, 7.341], [9.932, 3.399, 7.563], [2.289, 0.559, 4.478], [9.826, 4.634, 2.031]], "B": [[7.893, 1.579, 0.25], [10.093, 5.013, 10.282], [0.323, 0.674, 0.754], [1.665, 9.424, 2.696], [7.543, 0.429, 4.785], [5.429, 4.137, 4.296], [5.026, 7.468, 8.166], [4.349, 3.417, 6.63], [4.268, 8.643, 10.175], [5.216, 2.524, 8.794], [3.521, 6.231, 9.557]], "Ge": [[6.769, 5.409, 0.294], [1.991, 9.87, 11.165], [6.607, 8.576, 6.071], [11.032, 0.813, 6.237], [4.618, 9.431, 1.827], [5.092, 7.025, 3.864], [10.222, 3.283, 4.536], [6.531, 0.159, 1.942], [1.775, 3.375, 2.86], [0.846, 3.211, 0.022], [8.065, 10.697, 9.431]], "O": [[9.875, 8.443, 4.41], [2.738, 9.378, 1.573], [2.08, 3.686, 1.16], [10.368, 1.581, 4.715], [0.013, 3.902, 3.089], [4.616, 9.538, 3.61], [2.729, 5.201, 9.772], [6.468, 2.233, 9.224], [5.645, 5.369, 3.7], [1.518, 0.741, 6.004], [9.724, 6.277, 10.454], [1.865, 10.251, 3.687], [3.989, 0.642, 4.851], [3.466, 6.948, 4.492], [1.88, 1.756, 3.284], [5.283, 2.545, 7.336], [10.271, 4.164, 5.999], [5.167, 8.966, 0.107], [4.254, 6.36, 8.419], [2.597, 4.488, 3.896], [9.204, 8.819, 0.552], [9.786, 10.551, 9.767], [5.744, 10.114, 5.914], [8.888, 3.699, 3.404], [7.114, 4.925, 9.898], [8.184, 3.159, 7.705], [2.558, 6.286, 2.05], [0.656, 8.622, 2.388], [6.895, 9.653, 1.797], [8.443, 10.659, 4.559], [7.436, 1.725, 1.651], [7.895, 4.547, 1.422], [8.511, 2.54, 10.818], [3.679, 7.209, 10.598], [10.642, 4.399, 0.297], [5.968, 3.107, 3.585], [7.527, 0.333, 11.049], [4.84, 0.052, 1.561], [7.396, 9.169, 9.781], [7.423, 1.42, 5.638], [4.825, 3.999, 5.499], [6.42, 0.313, 3.792], [10.597, 1.808, 7.568], [3.207, 9.586, 10.024], [4.88, 7.568, 2.129], [8.266, 8.842, 6.453], [4.973, 8.538, 8.972], [5.814, 7.406, 7.062], [10.405, 10.371, 6.278], [5.138, 5.201, 0.747], [7.657, 0.244, 7.978], [0.859, 6.499, 4.113], [9.894, 4.254, 9.173], [11.149, 1.964, 0.869], [0.509, 9.041, 10.766], [1.278, 3.016, 9.595], [1.56, 0.352, 0.237], [10.589, 10.928, 1.06], [9.927, 6.429, 2.172], [3.181, 3.697, 7.21], [7.411, 7.054, 0.6], [4.157, 2.751, 9.524], [6.502, 7.801, 4.494]], "Si": [[9.325, 9.549, 5.407], [10.303, 9.809, 11.109], [2.327, 6.099, 3.647], [5.07, 10.748, 4.583]]}}, "structure_relaxed_by_dft": {"cubic_cell_side_angstrom": 11.169, "positions_angstrom": {"Al": [[10.868, 7.512, 3.379], [9.205, 7.108, 0.706], [7.338, 3.316, 2.612], [7.845, 3.432, 9.401], [3.904, 6.403, 1.038], [7.016, 8.763, 0.211], [2.755, 3.618, 8.893], [7.081, 1.805, 7.309], [9.911, 3.415, 7.546], [2.289, 0.561, 4.466], [9.803, 4.623, 2.03]], "B": [[7.896, 1.572, 0.241], [10.067, 5.025, 10.261], [0.32, 0.686, 0.773], [1.659, 9.394, 2.7], [7.531, 0.434, 4.773], [5.414, 4.109, 4.273], [5.005, 7.422, 8.124], [4.332, 3.381, 6.604], [4.255, 8.629, 10.129], [5.203, 2.516, 8.793], [3.487, 6.2, 9.532]], "Ge": [[6.744, 5.399, 0.296], [1.984, 9.85, 11.141], [6.599, 8.548, 6.057], [11.018, 0.818, 6.245], [4.619, 9.404, 1.814], [5.097, 7.007, 3.849], [10.217, 3.27, 4.523], [6.51, 0.162, 1.925], [1.793, 3.374, 2.847], [0.847, 3.214, 0.022], [8.028, 10.666, 9.388]], "O": [[9.866, 8.425, 4.422], [2.735, 9.346, 1.572], [2.101, 3.688, 1.144], [10.347, 1.564, 4.708], [0.028, 3.899, 3.076], [4.604, 9.51, 3.605], [2.676, 5.176, 9.735], [6.462, 2.247, 9.216], [5.645, 5.349, 3.687], [1.533, 0.759, 6.002], [9.705, 6.289, 10.449], [1.863, 10.226, 3.686], [3.985, 0.649, 4.849], [3.474, 6.939, 4.498], [1.887, 1.749, 3.263], [5.275, 2.522, 7.324], [10.274, 4.166, 5.983], [5.16, 8.933, 0.086], [4.247, 6.308, 8.402], [2.612, 4.477, 3.903], [9.152, 8.818, 0.549], [9.753, 10.548, 9.736], [5.736, 10.086, 5.912], [8.873, 3.682, 3.398], [7.104, 4.923, 9.87], [8.165, 3.169, 7.671], [2.543, 6.278, 2.061], [0.645, 8.596, 2.386], [6.855, 9.618, 1.792], [8.426, 10.628, 4.562], [7.435, 1.722, 1.644], [7.882, 4.535, 1.417], [8.516, 2.529, 10.774], [3.649, 7.185, 10.566], [10.617, 4.399, 0.303], [5.94, 3.081, 3.543], [7.501, 0.33, 11.014], [4.817, 0.062, 1.541], [7.37, 9.13, 9.733], [7.41, 1.437, 5.612], [4.814, 3.964, 5.477], [6.406, 0.3, 3.779], [10.563, 1.816, 7.569], [3.197, 9.577, 9.989], [4.874, 7.54, 2.116], [8.252, 8.82, 6.467], [4.945, 8.505, 8.916], [5.792, 7.357, 7.016], [10.385, 10.352, 6.295], [5.107, 5.182, 0.736], [7.615, 0.252, 7.94], [0.859, 6.484, 4.136], [9.86, 4.264, 9.151], [11.122, 1.98, 0.892], [0.495, 9.026, 10.743], [1.254, 2.974, 9.562], [1.561, 0.362, 0.262], [10.544, 10.916, 1.064], [9.901, 6.419, 2.188], [3.157, 3.647, 7.181], [7.392, 7.041, 0.61], [4.134, 2.75, 9.512], [6.515, 7.79, 4.47]], "Si": [[9.311, 9.527, 5.418], [10.264, 9.8, 11.079], [2.327, 6.09, 3.662], [5.059, 10.719, 4.579]]}}, "run_times": ["melt and quench on the learned potential PET-MAD-S 1.6 (with VASP's single points, to correct its pressure), 6 runs (100 to 103 atoms): 8,119 to 11,286 s each on 4 vCPUs (AMD EPYC).", "r²SCAN+rVV10 relaxation in VASP, 6 runs (100 to 103 atoms): 524 to 923 s each on 16 vCPUs (AMD EPYC, Intel Xeon).", "r²SCAN response to a field in VASP, 4 runs (100 to 103 atoms): 1,074 to 2,889 s each on 16 vCPUs (AMD EPYC, Intel Xeon).", "r²SCAN+rVV10 force constants in VASP, 4 runs (100 to 103 atoms): 1,024 to 1,352 s each on 16 vCPUs (AMD EPYC, Intel Xeon).", "r²SCAN+rVV10 elastic constants in VASP, 6 runs (100 to 103 atoms): 1,302 to 2,951 s each on 16 vCPUs (AMD EPYC).", "HSE06 levels in VASP, 4 runs (100 to 103 atoms): 152 to 258 s each on 16 vCPUs (AMD EPYC).", "r²SCAN optical spectrum in VASP, 4 runs (100 to 103 atoms): 487 to 946 s each on 16 vCPUs (AMD EPYC)."]}